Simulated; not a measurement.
{"formula": "MgPtCm2O6", "space_group": "P2_1/c", "property": "refractive index and optical absorption", "method": {"name": "r²SCAN by independent particles, moved to HSE06's gap, without excitons, local fields, phonons or spin–orbit coupling", "program": "dft", "known_error": "We have no test on magnets, and in our tests on 54 other crystals with direct gaps over 1.2 eV, it missed the refractive index measured below the gap by 3% on average."}, "notes": ["Spin–orbit coupling, which is left out, narrows the band gap by an estimated 0.15 eV, and may move the onsets by as much.", "The onsets share the error of HSE06's gap. We have no test on such magnets, and in our tests on four magnetic dioxides of actinides HSE06 missed the measured gap by 0.3 eV on average.", "Coordinates of k are in the reciprocal axes of the conventional cell.", "The remaining notes are on the crystal's structure and ground state.", "Nearly all the compounds of Cm from which the hull is built are copies of like elements' compounds, so a missing competing phase is likelier than usual.", "The gap in r²SCAN is typically 20 to 30% too narrow, by our tests.", "With spin–orbit coupling a gap in r²SCAN is usually too narrow, so it needn't be nearer the real one than the gap without.", "r²SCAN can choose the wrong magnetic order, or give one to a crystal that really has none."], "values": {"refractive_index_at_long_wavelengths": 2.24, "electronic_permittivity": 5.02, "refractive_index_at_589_nm": 2.3, "refractive_index_at_589_nm_by_polarisation": {"at 54° from c": 2.28, "at 19° from a": 2.31, "along b": 2.32}, "birefringence_at_long_wavelengths": 0.034, "birefringence_at_589_nm": 0.038, "abbe_number": 27, "onset_of_direct_absorption_at_1_per_μm_eV": 3.99, "onset_above_band_gap_eV": 0.19, "onset_of_direct_absorption_at_10_per_μm_eV": 4.3, "direct_absorption_at_589_nm_per_μm": 0, "efficiency_of_an_ideal_solar_cell_0.5_μm_thick_by_direct_absorption_percent": 0.1}, "structure": {"cell": {"a": 5.44, "b": 5.703, "c": 9.496, "beta": 124.74}, "sites": [["Mg", "2a", 0, 0, 0], ["Pt", "2d", 0.5, 0, 0.5], ["Cm", "4e", 0.2661, 0.0623, 0.7494], ["O", "4e", 0.1509, 0.0319, 0.2521], ["O", "4e", 0.2513, 0.6993, 0.0516], ["O", "4e", 0.3593, 0.2038, 0.0528]], "relaxed_in": "r²SCAN", "starting_structure": "a guess, made by putting other elements into another crystal's structure, with its cell estimated from like compounds, by learned potentials and a fit to DFT's volumes"}, "ground_state": {"method": "r²SCAN", "program": "dft", "energy_above_hull_meV_per_atom": 0, "magnetic_order": "antiferromagnetic"}, "notes_on_the_results": {"notes": ["Every transition is moved up by 1.33 eV, which makes the least direct gap 3.82 eV, as in HSE06. That is also its band gap, to within 0.02 eV.", "The transition across r²SCAN's least direct gap, at a point near k = (0.5, 0.5, −0.39), is weak: its Kane energy 2|p|²/m is 0.02 eV, as a mean over polarisations. That is summed over the 2 transitions within about 0.03 eV of the lowest. The first transition at that point whose mean Kane energy is 1 eV or more lies 2.79 eV higher.", "The polarisations' onsets lie close together: their spread, from where one reaches 1 per μm to where all do, is 0.07 eV.", "Up to 11 eV, the mean ε₂, smoothed by 0.1 eV, has peaks of 2.5 at 5.1 eV, 6.0 at 6.3 eV and 7.7 at 8.3 eV.", "In a magnet one shift for all transitions is crude, and those within an ion's own shell, which colour many such crystals, are missing. If p, d or f levels of Pt and Cm form a band edge, spin–orbit coupling mixes them, which can brighten a weak or forbidden transition, though not one that parity forbids. r²SCAN misplaces the f levels of Cm, so the transitions from or to them are unreliable."]}, "run_times": {"this_property": ["HSE06 single point with band energies (20 atoms, 36 k-points, bands at 7 k-points, spin-polarised): 3.6 min on 16 vCPUs (AMD EPYC).", "r²SCAN single point with independent-particle optics, 2 runs (20 atoms, 168 k-points, spin-polarised): 1.9 min (1 k-point for the optics, 86 empty bands) and 11 min (113 empty bands, k·p interpolation between the k-points) on 16 vCPUs.", "Together these used 4.5 vCPU-hours."]}}